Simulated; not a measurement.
{"material": "ZrO2 with Ca on 3.12% of the cation sites and Mo on 3.12% of the cation sites, stress-free", "series": ["Fluorite oxides with 1 Ca on cation sites and 1 Mo on cation sites, in a cell of 32 formula units, stress-free: the host changes", "ZrO2 with 1 X on cation sites and 1 Mo on cation sites, in a cell of 32 formula units, stress-free: the element X changes", "ZrO2 with n Ca on cation sites and n Mo on cation sites, in a cell of 32 formula units, stress-free: the number n changes"], "method": "Plane-wave PAW DFT in our DFT code, with static nuclei, in a neutral periodic cell of 32 formula units, Zr30CaMoO64. Structures were searched with the learned potential PET-MAD, which also proposed the steps, and relaxed on r²SCAN+rVV10's forces at the k-point (¼, ¼, ¼). Values in r²SCAN, PBEsol and LDA are each relaxed again in that functional, on its own lattice, and HSE06's are single points on the r²SCAN+rVV10 structures. Energies, gaps and charges are taken on four k-points that include Γ, after a search for lower electronic states, which also tries spin in the main method, and in the others if the gap is narrow. A gap is between the last filled and the first empty level there, a defect's included. The smooth cutoff is centred at 570 eV, or 510 eV in HSE06. The cell's edges are free and its angles held, but for the monoclinic phase's own. The polar phase's long axis is a, its polar and spacer layers alternate along b, and its polar axis is c. Space groups are those of the pure oxides. Each phase was tested for a plateau by relaxing its atoms further, towards 0.001 eV/Å, and then its cell if they moved, and any fall of over 0.5 meV per formula unit was kept. The cations are in one fixed quasi-random arrangement. Coordinations are Hoppe's effective ones, with their weighted bond lengths. The search for the tetragonal phase leans against forms in which Hf and Zr lose their eighth bond, and of two searches for a sevenfold phase, one that keeps it whole is preferred to one that half collapses. Two cells' levels are lined up by the mean electrostatic potential at their O atoms. There is no vibrational, surface or interface energy.", "known_errors": ["The checks against measurements give mean differences, for r²SCAN+rVV10 unless another method is named. Our marks were set beforehand. A value's is in brackets, and changes between compositions or stresses have to be within 50% of their size, with 80% going the right way.", "The polar phase's lattice constants, against measured ones of HfO2 with Ce, Y or Zr and of ZrO2: 0.6% off on 16 values (mark 1%). This met our marks.", "The HSE06 gap, against a film of Hf0.5Zr0.5O2: 6% too high on 1 value (mark 10%). This met our marks.", "The tetragonal phase's energy over the monoclinic's at 0 K, against the heats of that change in hot HfO2 and ZrO2: 28% too high on 2 values (mark 30%); the change is 98% off. This missed our marks.", "Whether the dopants with which one lab found a high remanent polarisation (Y, La, Sr, Ba, Nd, Sm and Er) favour polar over monoclinic HfO2, at 6.25%, more than those with a low one (Al, Ga, In, Mg, Co and Ni): 42 of 42 pairs go the right way. This met our marks. The order within either group wasn't tested.", "Which way HfO2's phases move with more Y, Sr, Ba, Mg or Ce, against experiment: 5 of 6 go the right way. This met our marks. The wrong one is Mg's.", "Other dopants weren't checked, nor the effects of vacancies or strain.", "VASP's r²SCAN+rVV10 differs by 6% on 23 energies (of 36 meV per formula unit on average).", "In undoped crystals, on 33 energies (of 47 meV per formula unit on average), the differences from the RPA are 6% for r²SCAN+rVV10, 33% for r²SCAN, 13% for PBEsol, 35% for LDA and 50% for HSE06.", "A doped cell's stress-free phases are searched twice, the second time harder. So a lower form may remain.", "Another quasi-random arrangement of the dopants changed 84 energies between phases by 24% on average, and 28 meV per formula unit at most."], "energy_over_the_polar_phase_meV_per_formula_unit": {"monoclinic (P2₁/c)": {"r²SCAN+rVV10": -28.8, "r²SCAN": -43.3, "PBEsol": -46.8, "LDA": -34.7, "HSE06": -53.6, "methods_agree_on_the_sign": "yes"}, "antipolar orthorhombic (Pbca)": {"r²SCAN+rVV10": -14.3, "r²SCAN": -9.3, "PBEsol": -11.8, "LDA": -14.6, "HSE06": -6.1, "methods_agree_on_the_sign": "yes"}, "tetragonal (P4₂/nmc)": {"r²SCAN+rVV10": 2.7, "r²SCAN": 5.6, "PBEsol": 5.0, "LDA": -8.3, "HSE06": 4.3, "methods_agree_on_the_sign": "no"}}, "lowest_of_these": {"r²SCAN+rVV10": "monoclinic", "r²SCAN": "monoclinic", "PBEsol": "monoclinic", "LDA": "monoclinic", "HSE06": "monoclinic"}, "r²SCAN+rVV10_over_the_polar_phase_in_two_other_quasi_random_arrangements_searched_once_meV_per_formula_unit": [{"monoclinic": -31.0, "antipolar": -15.8, "tetragonal": -5.3}, {"monoclinic": -31.9, "antipolar": -10.9, "tetragonal": 1.5}], "changes": {"from": "ZrO2, stress-free", "the monoclinic (P2₁/c) phase's energy over the polar phase's, in meV per formula unit": {"r²SCAN+rVV10": 5.4, "r²SCAN": 7.1, "PBEsol": 5.9, "LDA": 4.8, "HSE06": 9.1, "methods_agree_on_the_sign": "yes"}, "the antipolar orthorhombic (Pbca) phase's energy over the polar phase's, in meV per formula unit": {"r²SCAN+rVV10": -0.5, "r²SCAN": 0.7, "PBEsol": -0.6, "LDA": -1.4, "HSE06": 1.3, "methods_agree_on_the_sign": "too close to tell"}, "the tetragonal (P4₂/nmc) phase's energy over the polar phase's, in meV per formula unit": {"r²SCAN+rVV10": -24.1, "r²SCAN": -24.8, "PBEsol": -21.0, "LDA": -18.4, "HSE06": -27.4, "methods_agree_on_the_sign": "yes"}, "the polar phase's gap, in eV": {"r²SCAN+rVV10": -2.25, "r²SCAN": -2.21, "PBEsol": -2.0, "LDA": -2.06, "HSE06": -2.39, "methods_agree_on_the_sign": "yes"}, "the polar phase's last filled and first empty levels, in eV": {"HSE06": [0.09, -2.3]}}, "phases": {"polar orthorhombic (Pca2₁)": {"search": "PET-MAD relaxed 51 starts, of which 51 kept this phase, and r²SCAN+rVV10 refined 2.", "r²SCAN+rVV10": {"a_b_c_A": [5.277, 5.064, 5.089], "volume_per_cation_site_A3": 33.99, "by_element": {"Ca": {"coordination": 6.8, "bond_A": 2.302, "bader_charge_e": 1.58}, "Zr": {"coordination": 6.7, "bond_A": 2.143, "bader_charge_e": 2.69}, "Mo": {"coordination": 5.9, "bond_A": 1.955, "bader_charge_e": 2.85}, "O": {"coordination": 3.3, "bond_A": 2.134, "bader_charge_e": -1.33}}, "mean_anion_shifts_from_fluorite_A": {"tetragonal_along_a": 0.36, "polar_along_c": 0.283, "antipolar_along_c": 0.278}, "rms_shift_from_the_pure_phase_A": 0.08}, "r²SCAN": {"a_b_c_A": [5.296, 5.076, 5.104]}, "PBEsol": {"a_b_c_A": [5.261, 5.054, 5.077]}, "LDA": {"a_b_c_A": [5.215, 5.018, 5.036]}, "gap_eV": {"r²SCAN+rVV10": 2.15, "r²SCAN": 2.19, "PBEsol": 1.87, "LDA": 1.84, "HSE06": 3.13}}, "monoclinic (P2₁/c)": {"search": "PET-MAD relaxed 51 starts, of which 51 kept this phase, and r²SCAN+rVV10 refined 2.", "r²SCAN+rVV10": {"a_b_c_A": [5.281, 5.128, 5.235], "angles_deg": [90.0, 90.0, 99.1], "volume_per_cation_site_A3": 35.0, "by_element": {"Ca": {"coordination": 6.8, "bond_A": 2.291, "bader_charge_e": 1.57}, "Zr": {"coordination": 6.7, "bond_A": 2.14, "bader_charge_e": 2.68}, "Mo": {"coordination": 5.9, "bond_A": 1.958, "bader_charge_e": 2.85}, "O": {"coordination": 3.4, "bond_A": 2.134, "bader_charge_e": -1.33}}}, "r²SCAN": {"a_b_c_A": [5.331, 5.156, 5.227], "angles_deg": [90.0, 90.0, 99.4]}, "PBEsol": {"a_b_c_A": [5.291, 5.13, 5.214], "angles_deg": [90.0, 90.0, 99.6]}, "LDA": {"a_b_c_A": [5.231, 5.086, 5.184], "angles_deg": [90.0, 90.0, 99.4]}, "gap_eV": {"r²SCAN+rVV10": 2.08, "r²SCAN": 2.05, "PBEsol": 1.77, "LDA": 1.79, "HSE06": 3.03}, "last_filled_and_first_empty_levels'_shifts_from_the_polar_phase_eV": {"HSE06": [-0.03, -0.12]}}, "antipolar orthorhombic (Pbca)": {"search": "PET-MAD relaxed 51 starts, of which 51 kept this phase, and r²SCAN+rVV10 refined 2.", "r²SCAN+rVV10": {"a_b_c_A": [5.26, 5.034, 5.088], "volume_per_cation_site_A3": 33.68, "by_element": {"Ca": {"coordination": 6.8, "bond_A": 2.308, "bader_charge_e": 1.58}, "Zr": {"coordination": 6.8, "bond_A": 2.147, "bader_charge_e": 2.69}, "Mo": {"coordination": 6.3, "bond_A": 1.976, "bader_charge_e": 2.85}, "O": {"coordination": 3.4, "bond_A": 2.138, "bader_charge_e": -1.33}}}, "r²SCAN": {"a_b_c_A": [5.269, 5.047, 5.103]}, "PBEsol": {"a_b_c_A": [5.247, 5.024, 5.077]}, "LDA": {"a_b_c_A": [5.209, 4.988, 5.034]}, "gap_eV": {"r²SCAN+rVV10": 2.22, "r²SCAN": 2.23, "PBEsol": 1.94, "LDA": 1.95, "HSE06": 3.2}, "last_filled_and_first_empty_levels'_shifts_from_the_polar_phase_eV": {"HSE06": [-0.13, -0.05]}}, "tetragonal (P4₂/nmc)": {"search": "PET-MAD relaxed 51 starts, of which 51 kept this phase, and r²SCAN+rVV10 refined 2.", "r²SCAN+rVV10": {"a_b_c_A": [5.202, 5.098, 5.089], "volume_per_cation_site_A3": 33.74, "by_element": {"Ca": {"coordination": 7.8, "bond_A": 2.347, "bader_charge_e": 1.59}, "Zr": {"coordination": 6.7, "bond_A": 2.153, "bader_charge_e": 2.7}, "Mo": {"coordination": 4.0, "bond_A": 1.796, "bader_charge_e": 2.81}, "O": {"coordination": 3.2, "bond_A": 2.134, "bader_charge_e": -1.33}}, "rms_shift_from_the_pure_phase_A": 0.14, "share_of_Hf_and_Zr_with_eight_bonds_of_those_that_vacancies_allow": 1}, "r²SCAN": {"a_b_c_A": [5.229, 5.109, 5.101]}, "PBEsol": {"a_b_c_A": [5.178, 5.087, 5.077]}, "LDA": {"a_b_c_A": [5.103, 5.051, 5.038]}, "gap_eV": {"r²SCAN+rVV10": 2.7, "r²SCAN": 2.75, "PBEsol": 2.4, "LDA": 2.29, "HSE06": 3.71}, "last_filled_and_first_empty_levels'_shifts_from_the_polar_phase_eV": {"HSE06": [-0.17, 0.42]}}, "non-polar orthorhombic (Pbcn)": {"search": "PET-MAD relaxed 27 starts, of which 0 kept this phase, and r²SCAN+rVV10 refined 2.", "not_found": "In r²SCAN+rVV10 it relaxed to a structure nearer to the tetragonal phase. It ended 0.14 Å rms from the pure tetragonal phase, with 0 atoms over 0.7 Å from its sites, and 6% of the way to the monoclinic phase. That end lies at +2.7 meV per formula unit from the polar phase."}}, "r²SCAN+rVV10_structure_of_the_polar_phase": {"cell_A": [[10.553, 0.0, 0.0], [0.0, 10.127, 0.0], [0.0, 0.0, 10.178]], "fractional_positions": {"Ca": "0.0126 0.0078 0.0016", "Zr": "0.0171 0.0089 0.4990; 0.9830 0.2404 0.2498; 0.9865 0.2385 0.7508; 0.0139 0.5076 0.0006; 0.0136 0.5094 0.5009; 0.9818 0.7464 0.2538; 0.9833 0.7429 0.7527; 0.2330 0.0122 0.2484; 0.2335 0.0067 0.7489; 0.2611 0.2372 0.9911; 0.2659 0.2406 0.5003; 0.2345 0.5074 0.7516; 0.2688 0.7455 0.9964; 0.2629 0.7433 0.5021; 0.5145 0.0092 0.0008; 0.5157 0.0047 0.5002; 0.4906 0.2400 0.2544; 0.4852 0.2393 0.7501; 0.5162 0.5077 0.9983; 0.5165 0.5044 0.5021; 0.4842 0.7436 0.2471; 0.4863 0.7400 0.7481; 0.7364 0.0108 0.2479; 0.7360 0.0088 0.7520; 0.7661 0.2409 0.0006; 0.7678 0.2413 0.5025; 0.7335 0.5111 0.2500; 0.7359 0.5072 0.7499; 0.7682 0.7419 0.9970; 0.7635 0.7425 0.5016", "Mo": "0.2319 0.5115 0.2493", "O": "0.1378 0.1588 0.1315; 0.1170 0.1466 0.3764; 0.1343 0.1422 0.6221; 0.1274 0.1533 0.8673; 0.0719 0.4219 0.1942; 0.1894 0.4154 0.4169; 0.0699 0.4066 0.6748; 0.1837 0.4120 0.9335; 0.1471 0.6371 0.1341; 0.1146 0.6423 0.3747; 0.1360 0.6414 0.6265; 0.1154 0.6422 0.8796; 0.0732 0.9070 0.1967; 0.1879 0.9129 0.4344; 0.0673 0.9077 0.6769; 0.1910 0.9040 0.9203; 0.3831 0.1202 0.1257; 0.3667 0.1062 0.3756; 0.3847 0.1071 0.6239; 0.3691 0.1017 0.8744; 0.3102 0.3662 0.1915; 0.4346 0.3382 0.4319; 0.3169 0.3405 0.6793; 0.4300 0.3409 0.9306; 0.3810 0.6021 0.1284; 0.3518 0.6009 0.3666; 0.3852 0.6048 0.6212; 0.3679 0.6061 0.8737; 0.3212 0.8463 0.1743; 0.4338 0.8344 0.4291; 0.3196 0.8388 0.6783; 0.4391 0.8366 0.9311; 0.6323 0.1459 0.1263; 0.6168 0.1430 0.3762; 0.6353 0.1425 0.6258; 0.6130 0.1439 0.8768; 0.5641 0.4081 0.1793; 0.6839 0.4071 0.4281; 0.5676 0.4073 0.6791; 0.6813 0.4084 0.9293; 0.6323 0.6440 0.1256; 0.6090 0.6410 0.3760; 0.6348 0.6414 0.6253; 0.6180 0.6435 0.8744; 0.5660 0.9123 0.1820; 0.6833 0.9092 0.4294; 0.5664 0.9086 0.6786; 0.6827 0.9125 0.9323; 0.8754 0.1146 0.1322; 0.8677 0.1071 0.3771; 0.8862 0.1049 0.6249; 0.8587 0.1169 0.8694; 0.8223 0.3508 0.1774; 0.9361 0.3409 0.4309; 0.8192 0.3415 0.6784; 0.9379 0.3394 0.9334; 0.8878 0.6111 0.1255; 0.8618 0.6068 0.3766; 0.8850 0.6063 0.6255; 0.8665 0.5956 0.8759; 0.8166 0.8425 0.1794; 0.9333 0.8388 0.4327; 0.8145 0.8400 0.6786; 0.9258 0.8287 0.9217"}}, "run_times": ["one phase's search with PET-MAD, and its r²SCAN+rVV10 relaxations in our DFT code, 20 runs (96 atoms): 160 to 887 s each on 8 vCPUs (AMD EPYC, Intel Xeon).", "tighter r²SCAN+rVV10 relaxations of the phases in our DFT code, 12 runs (96 atoms): 42 to 156 s each on 8 vCPUs (AMD EPYC, Intel Xeon).", "r²SCAN+rVV10 single points in our DFT code, with a search for lower electronic states and Bader charges (96 atoms): 3,407 s on 8 vCPUs (Intel Xeon).", "the phases, bands and saddle relaxed again in r²SCAN, in our DFT code, with steps from PET-MAD (96 atoms): 1,492 s on 8 vCPUs (AMD EPYC).", "tighter r²SCAN relaxations of the phases in our DFT code (96 atoms): 181 s on 8 vCPUs (AMD EPYC).", "r²SCAN single points in our DFT code, with a search for lower electronic states (96 atoms): 1,629 s on 8 vCPUs (Intel Xeon).", "the phases, bands and saddle relaxed again in PBEsol, in our DFT code, with steps from PET-MAD (96 atoms): 903 s on 8 vCPUs (AMD EPYC).", "tighter PBEsol relaxations of the phases in our DFT code (96 atoms): 157 s on 8 vCPUs (Intel Xeon).", "PBEsol single points in our DFT code, with a search for lower electronic states (96 atoms): 193 s on 8 vCPUs (Intel Xeon).", "the phases, bands and saddle relaxed again in LDA, in our DFT code, with steps from PET-MAD (96 atoms): 1,516 s on 8 vCPUs (AMD EPYC).", "tighter LDA relaxations of the phases in our DFT code (96 atoms): 139 s on 8 vCPUs (AMD EPYC).", "LDA single points in our DFT code, with a search for lower electronic states (96 atoms): 191 s on 8 vCPUs (Intel Xeon).", "HSE06 single points in our DFT code, with a search for lower electronic states (96 atoms): 58 s on one H100.", "r²SCAN+rVV10 single points in our DFT code, with a search for lower electronic states, 2 runs (96 atoms): 168 to 174 s each on 8 vCPUs (AMD EPYC)."]}